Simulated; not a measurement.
{"formula": "K4ZnP2", "space_group": "R-3m", "property": "electronic permittivity and Born charges", "method": {"name": "HSE06 perturbation theory, with the ions held, on the structure from r²SCAN+rVV10", "program": "dft", "known_error": "In our tests of HSE06 on 19 crystals without moments, the electronic permittivity was typically 2% from the measured one, and at worst 35% too low."}, "notes": ["The indices and the reflectance, at normal incidence, hold well below the gap and above the vibrations, and the polarisability is by Clausius and Mossotti's relation. A single permittivity is a mean over directions, and the single index and the reflectance follow from the mean electronic permittivity. The principal indices are listed lowest first, and the birefringence is their spread.", "Tensors have x along a and y in the plane of a and b, and a Born tensor is that of the atom at its site's listed position, with a row for each direction of the field. An element's sites are numbered in the structure's order.", "The structure's stability wasn't tested in HSE06.", "The remaining notes are on the crystal's structure and ground state.", "The gap in r²SCAN+rVV10 is typically 20 to 30% too narrow, by our tests."], "caution": "Some of these results are doubtful; see the notes after them.", "values": {"electronic_permittivity": 4.15, "refractive_index": 2.04, "principal_refractive_indices": [1.942, 1.942, 2.214], "birefringence": 0.272, "reflectance_below_the_gap": 0.117, "electronic_polarisability_Å3_per_formula_unit": 28.7, "electronic_permittivity_tensor": [[3.77, 0, 0], [0, 3.77, 0], [0, 0, 4.9]], "born_charges_e": [{"site": "K1", "mean": 1.05, "tensor": [[0.91, 0, 0], [0, 0.91, 0], [0, 0, 1.31]]}, {"site": "K2", "mean": 0.95, "tensor": [[1.07, 0, 0], [0, 1.07, 0], [0, 0, 0.71]]}, {"site": "Zn", "mean": 0.33, "tensor": [[-0.5, 0, 0], [0, -0.5, 0], [0, 0, 1.98]]}, {"site": "P", "mean": -2.16, "tensor": [[-1.73, 0, 0], [0, -1.73, 0], [0, 0, -3.01]]}]}, "structure": {"cell": {"a": 5.591, "c": 25.972}, "sites": [["K", "6c", 0, 0, 0.2084], ["K", "6c", 0, 0, 0.384], ["Zn", "3a", 0, 0, 0], ["P", "6c", 0, 0, 0.0844]], "relaxed_in": "r²SCAN+rVV10", "starting_structure": "a measured one from the Crystallography Open Database"}, "ground_state": {"method": "r²SCAN+rVV10", "program": "dft", "energy_above_hull_meV_per_atom": 0, "magnetic_order": "none"}, "notes_on_the_results": {"notes": ["Where the gap without exact exchange is narrow or closed, as it is here, HSE06's electronic permittivity can be far off."]}, "run_times": {"this_property": ["HSE06 single point (7 atoms, 32 k-points): 6 s on 16 vCPUs (AMD EPYC).", "HSE06 DFPT permittivity and Born charges with their ground state (7 atoms, 32 k-points, further k-points of its own for the field's response): 82 s on 16 vCPUs (Intel Xeon).", "Together these used 23 vCPU-minutes."]}}